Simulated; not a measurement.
{"formula": "SrAgF4", "space_group": "I4_1/a", "property": "orbital make-up of the electronic states", "method": {"name": "r²SCAN, with Löwdin's projections of the states", "program": "our DFT code", "known_error": "In our tests on 61 crystals, our DFT code and VASP agreed within 0.05 eV on a centre and 1 point on a share nine times in ten, but another choice of orbitals often changes a share by 10 to 60% of itself, and typically moves a centre by 0.1 eV, or by 0.3 for an early metal's d and 0.7 for a metal's p."}, "notes": ["Our DFT code projects the states on free atoms' orbitals, made orthogonal by Löwdin's method, and our own script averages over energy, so counts and shares are approximate.", "A shell's centre is the mean energy of the middle 80% of its filled states, over all its element's atoms, and its marks are the means around their 10% and 90% points. Its count includes its share of the bonds, so a formally empty shell has one too.", "What a shell has below the lowest energy that is counted, as in the 2s bands of N, O and F, is left out, so its count can be short.", "Energies are from the valence-band top, and states are counted down to −12 eV. A shell may have gaps between its marks, so its centre is a mean and needn't be a level. Weight in a distant band can pull a mark far out, and the centre too.", "The shares of the highest filled and the lowest empty state are means over any states that are degenerate with them. Those within 0.3 eV can differ, since a flatter band nearby can outweigh that state.", "The rest of the states lies in shells that aren't named, such as most elements' outer s, or in no orbital, as between the atoms. Most metals' empty p shells aren't projected on, so their neighbours' counts and shares take in part of that weight.", "The empty d shell of Sr is projected on for the shares, and not for the counts.", "The d shell of Sr is wide enough to take in part of the neighbours' states, so its weight in the filled states can be too high.", "The remaining notes are on the crystal's structure and ground state.", "r²SCAN can choose the wrong magnetic order, or give one to a crystal that really has none."], "caution": "The crystal's structure or ground state is in some doubt; see the notes after the results.", "structure": {"origin_choice": 2, "cell": {"a": 5.982, "c": 10.001}, "sites": [["Ag", "4a", 0, 0.25, 0.125], ["Sr", "4b", 0, 0.25, 0.625], ["F", "16f", 0.1348, 0.0679, 0.8403]], "relaxed_in": "r²SCAN", "starting_structure": "a calculated one from the Alexandria database"}, "values": {"filled_shells": {"Ag 4d": {"electrons_per_atom": 9.3, "centre_eV": -2.34, "lower_mark_eV": -4.4, "upper_mark_eV": -0.8}, "F 2p": {"electrons_per_atom": 5.7, "centre_eV": -2.58, "lower_mark_eV": -4.2, "upper_mark_eV": -1.1}}, "shares_within_0.3_eV_of_the_valence_band_top_percent": {"F 2p": 52, "Ag 4d": 44, "Sr 4d": 1, "the rest": 3}, "shares_within_0.3_eV_of_the_conduction_band_bottom_percent": {"Ag 4d": 57, "F 2p": 38, "Sr 4d": 2, "the rest": 3}, "shares_of_the_highest_filled_state_percent": {"F 2p": 53, "Ag 4d": 44, "Sr 4d": 1, "the rest": 3}, "shares_of_the_lowest_empty_state_percent": {"Ag 4d": 59, "F 2p": 35, "Sr 4d": 3, "the rest": 3}}, "ground_state": {"method": "r²SCAN", "program": "our DFT code", "energy_above_hull_meV_per_atom": 85, "magnetic_order": "antiferromagnetic"}, "notes_on_the_results": {"notes": ["The remaining notes are on the crystal's structure and ground state.", "The crystal lies 85 meV per atom above another structure of this formula, one built by analogy with a form of SrCuF₄, in space group I4/mcm.", "Without a U, the gap in r²SCAN of a compound with moments on an open d shell can be several times too narrow."]}, "run_times": {"this_property": ["Our DFT code, r²SCAN single point with density of states, 2 runs (12 atoms, 5×5×5 k-mesh, 11×11×11 k-mesh for the density of states, spin-polarised): 49 to 62 s each on 16 vCPUs (AMD EPYC).", "Of these, the runs added for the analysis of the shells (methods run: r²SCAN) used 17 vCPU-minutes.", "Of these, the runs added for the analysis of the band edges (methods run: r²SCAN) used 13 vCPU-minutes.", "A calculation may also rest on runs that weren't added for it."]}}